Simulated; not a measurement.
{"formula": "PbZrO3", "space_group": "Pbam", "property": "a dopant's or impurity's charge states, levels and formation energy", "of": {"defect": "Br on O's site", "site": ["O", "4f", 0, 0.5, 0.2687]}, "series": ["Guests on O's site in PbZrO3 (Pbam)", "Br on O's site in different crystals"], "results": {"r²SCAN": {"method": {"name": "r²SCAN supercell at one k-point, searched from several starting structures in PBEsol, corrected for its size, and set against HSE06's band edges, with the energies of the states that are stable or nearly so from a larger supercell of 160 atoms", "program": "VASP 6.6.1 for the supercells and the alignment of the band edges, and our DFT code for the host's permittivities, gap in HSE06 and competing phases, with our own scripts for the search, the relaxations and the size correction", "known_error": "As it's run here, 16 levels of single donors were 0.12 eV from measured ones on average, or 39% of their mean depth. It gave no value for 4 more, which may be the harder ones. The tests of the method as it's run here weren't blind: the calculation, and our rules for which values count, were refined after results on those cases had been seen, though nothing was fitted to them. With earlier builds and no larger supercell, a blind test missed our pass mark on 20 donors, whose depths were 0.15 eV from measured ones on average (75% of the mean depth). Formation energies were checked only for 8 interstitial 3d metals in Si, and were 0.43 eV (16%) from measured ones on average, and mostly too low.", "formation_energies": "They are VASP's, all lowered by 0.12 eV, which is our DFT code's difference from it on single points at a charge of +1, each with its own elements. That is because VASP's PAW files here are lighter."}, "values": {"host_band_gap_in_HSE06_eV": 3.85, "stable_charges": [1, -1], "further_charges_may_be_stable": true, "transition_levels": [{"charges": "+1/-1", "above_valence_band_eV": 3.58, "below_conduction_band_eV": 0.27}], "formation_energy_with_fermi_level_at_valence_band_top_eV": {"+1": 0.82, "-1": 7.98}, "formation_energy_with_fermi_level_in_mid_gap_eV": 2.74, "growth_for_these_energies": {"favours_the_defect": "most", "chemical_potentials_from_elements_at_0_K_eV": {"Br": -1.92, "O": -2.49}, "in_equilibrium_with": ["the phases into which the crystal would decompose, in its place", "elemental Pb", "solid PbO from the Materials Project", "solid Pb₁₃O₁₀Br₆ from the Materials Project"]}}, "bader_charges": {"method": "Bader's partition of r²SCAN's density in our DFT code, on VASP's structures and spins, in units of e. They are usually much smaller than formal charges.", "by_the_cell's_charge": {"+1": {"guest": -0.67, "atom_that_it_replaces": -1.35, "nearest_neighbours": [{"element": "Pb", "count": 2, "mean_charge": 1.37, "in_the_perfect_crystal": 1.38}, {"element": "Zr", "count": 2, "mean_charge": 2.6, "in_the_perfect_crystal": 2.67}, {"element": "O", "count": 2, "mean_charge": -1.34, "in_the_perfect_crystal": -1.35}]}, "−1": {"guest": -0.67, "atom_that_it_replaces": -1.35, "nearest_neighbours": [{"element": "Pb", "count": 2, "mean_charge": 1.36, "in_the_perfect_crystal": 1.38}, {"element": "Zr", "count": 2, "mean_charge": 2.47, "in_the_perfect_crystal": 2.67}, {"element": "O", "count": 5, "mean_charge": -1.34, "in_the_perfect_crystal": -1.35}]}}}, "second_code": {"method": "Our DFT code repeated the stable states in r²SCAN as single points on VASP's structures and spins, with its own PAW files and its own energies of the elements. It then searched each for a lower electronic state, with the spin free and the atoms held. The structures, the band edges, any change in a larger supercell and any hydrogen-like estimate are taken from the first calculation, so those aren't checked.", "levels_above_valence_band": {"(+1/−1)": {"VASP_eV": 3.58, "dft_eV": 3.58, "difference_as_percent_of_the_gap": 0.1}}, "formation_energy_from_the_elements_in_mid_gap": {"VASP_eV": 3.45, "dft_eV": 3.32, "difference_as_percent": -3.6}, "search_by_charge": {"+1": "It found no state more than 0.05 eV lower.", "−1": "It found no state more than 0.05 eV lower."}}}, "HSE06": {"method": {"name": "HSE06 supercell at one k-point, with the atoms relaxed from where r²SCAN left them after a search in PBEsol, and corrected for its size, with r²SCAN's changes of energy in a larger supercell of 160 atoms", "program": "Our DFT code, after the semilocal runs in VASP 6.6.1, with our own scripts for the search, the relaxations and the size correction", "known_error": "As it's run here, 19 levels of single donors were 0.10 eV from measured ones on average, or 32% of their mean depth. It gave no value for 1 more, which may be the harder ones. The tests of the method as it's run here weren't blind: the calculation, and our rules for which values count, were refined after results on those cases had been seen, though nothing was fitted to them. With an earlier build of VASP, no larger supercell and the atoms held, a blind test missed our pass mark on 20 donors, whose depths were 0.13 eV from measured ones on average (59% of the mean depth)."}, "values": {"host_band_gap_eV": 3.93, "stable_charges": [1, -1], "transition_levels": [{"charges": "+1/-1", "above_valence_band_eV": 3.6, "below_conduction_band_eV": 0.32}]}}, "DD-RSH-CAM": {"method": {"name": "DD-RSH-CAM supercell at one k-point, with the atoms relaxed from where r²SCAN left them after a search in PBEsol, and corrected for its size, with r²SCAN's changes of energy in a larger supercell of 160 atoms", "program": "Our DFT code, after the semilocal runs in VASP 6.6.1, with our own scripts for the search, the relaxations and the size correction", "known_error": "As it's run here, 20 levels of single donors were 0.15 eV from measured ones on average, or 50% of their mean depth, and mostly too deep. The tests of the method as it's run here weren't blind: the calculation, and our rules for which values count, were refined after results on those cases had been seen, though nothing was fitted to them. With an earlier build of VASP, no larger supercell and the atoms held, a blind test missed our pass mark on 17 donors, whose depths were 0.19 eV from measured ones on average (79% of the mean depth)."}, "values": {"stable_charges": null, "transition_levels": null}}}, "agreement": "The functionals r²SCAN and HSE06 agree that this defect can turn positive (a donor level) or negative (an acceptor level), and that it is stable at a charge of +1 and −1. A level counts here however deep it is, and needn't dope the crystal. Further charges may be stable in r²SCAN. The defect has no settled list of charges in DD-RSH-CAM. The one level that can be compared is (+1/−1): r²SCAN and HSE06 put it 93% and 92% of the way up their gaps, and differ by 1% of the gap. Levels that aren't settled in DD-RSH-CAM are left out of this comparison, and may differ more. These results aren't independent: the hybrids start from r²SCAN's structures and spins, or from each other's, and try no other charge, and r²SCAN takes HSE06's band edges.", "formation_energy_from_the_elements_in_mid_gap": {"about": "The guest comes from its element at 0 K, and any atom that it replaces returns to its own, so no compound limits their chemical potentials. The Fermi level is in the middle of HSE06's gap, and each method has its own lowest charge there. The elements have r²SCAN's structures and magnetic orders in each method, but for weak moments and moves worth under 0.05 eV, and any change that r²SCAN found in a larger supercell is added in each. Unless it's noted otherwise, the r²SCAN and rev-vdW-DF2 values are VASP's, shifted by our DFT code's difference from it on single points in r²SCAN. The HSE06 value comes from the same code and supercells as its levels, with no dispersion forces. The rev-vdW-DF2 value comes from single points in VASP on r²SCAN's structures and spins, at each charge within 0.5 eV of the lowest in r²SCAN. HSE06's and rev-vdW-DF2's formation energies haven't been checked against measurements.", "r²SCAN": {"program": "VASP, shifted towards our DFT code", "charge": 1, "energy_eV": 3.32}, "HSE06": {"program": "our DFT code", "charge": 1, "energy_eV": 3.14, "by_charge_with_fermi_level_at_valence_band_top_eV": {"+1": 1.18, "−1": 8.38}}, "rev-vdW-DF2": {"program": "VASP, shifted towards our DFT code", "charge": 1, "energy_eV": 3.44}, "agreement": {"on_the_sign": "they agree", "spread_eV": 0.3, "spread_as_percent_of_the_mean_size": 9}}, "explaining_quantities": {"about": "These are for the first supercell, and the charges that came out stable, except those whose energy is only an estimate. Each functional relaxes from the last one's structure, and stops once it's predicted to gain under 8 meV more (16 in r²SCAN, after its first step), so distances may be a few hundredths of an Å off its own minimum, or still the last one's. One k-point can split bonds that should be equal, by as much as 6% for a soft centre in a narrow gap, and so a splitting of that size doesn't show a real distortion. A guest's move off its site may be false too. Orbitals are Kohn–Sham ones at the supercell's one k-point, which misses the band edges, and count from that functional's own valence-band top with no correction for the cell's charge, so they aren't transition levels. The nearest atoms needn't all be bonded.", "host_band_edges_on_r²SCAN's_structure_with_the_mean_potentials_aligned": {"r²SCAN": {"valence_band_top_eV": 0.0, "conduction_band_bottom_eV": 3.27}, "HSE06": {"valence_band_top_eV": -0.44, "conduction_band_bottom_eV": 3.41}}, "host_static_permittivity_in_r²SCAN_principal_values": [45.6, 101.4, 156.6], "r²SCAN": {"moments_and_shares": "within VASP's atomic spheres", "nearest_atoms_of_the_replaced_atom_Å": {"Zr": [2.05, 2.05]}, "by_charge": {"+1": {"nearest_atoms_Å": {"Zr": [2.57, 2.58], "O": [3.07, 3.07, 3.18, 3.19, 3.19, 3.2], "Pb": [3.09, 3.09]}, "guest_off_its_site_Å": 0.14, "largest_move_of_a_host_atom_Å": 0.52, "the_cell's_moment_μB": 0, "highest_filled_orbital": {"eV": -0.16, "percent_on_the_guest": 6}, "lowest_empty_orbital": {"eV": 3.83, "percent_on_the_guest": 0}}, "-1": {"nearest_atoms_Å": {"Zr": [2.61, 2.64], "O": [2.97, 3.06, 3.07, 3.08, 3.11, 3.19], "Pb": [3.09, 3.18, 3.2, 3.21]}, "guest_off_its_site_Å": 0.14, "largest_move_of_a_host_atom_Å": 0.89, "the_cell's_moment_μB": 0, "highest_filled_orbital": {"eV": 2.32, "percent_on_the_guest": 0}, "lowest_empty_orbital": {"eV": 3.6, "percent_on_the_guest": 0}}}}, "HSE06": {"moments_and_shares": "Hirshfeld's and Voronoi's, in our DFT code", "nearest_atoms_of_the_replaced_atom_Å": {"Zr": [2.03, 2.03]}, "by_charge": {"+1": {"nearest_atoms_Å": {"Zr": [2.57, 2.58], "O": [3.08, 3.08, 3.18, 3.19, 3.21, 3.21], "Pb": [3.09, 3.1]}, "guest_off_its_site_Å": 0.15, "largest_move_of_a_host_atom_Å": 0.53, "the_cell's_moment_μB": 0, "highest_filled_orbital": {"eV": -0.22, "percent_on_the_guest": 7}, "lowest_empty_orbital": {"eV": 4.49, "percent_on_the_guest": 1}}, "-1": {"nearest_atoms_Å": {"Zr": [2.61, 2.64], "O": [2.98, 3.07, 3.07, 3.08, 3.13, 3.17], "Pb": [3.11, 3.2, 3.21, 3.22]}, "guest_off_its_site_Å": 0.15, "largest_move_of_a_host_atom_Å": 0.9, "the_cell's_moment_μB": 0, "highest_filled_orbital": {"eV": 2.5, "percent_on_the_guest": 1}, "lowest_empty_orbital": {"eV": 4.28, "percent_on_the_guest": 0}}}}, "DD-RSH-CAM": {"moments_and_shares": "Hirshfeld's and Voronoi's, in our DFT code", "nearest_atoms_of_the_replaced_atom_Å": {"Zr": [2.01, 2.01]}, "by_charge": {"+1": {"is_settled": false, "nearest_atoms_Å": {"Zr": [2.57, 2.58], "O": [3.09, 3.1, 3.2, 3.2, 3.2, 3.21], "Pb": [3.15, 3.15]}, "guest_off_its_site_Å": 0.09, "largest_move_of_a_host_atom_Å": 0.56, "the_cell's_moment_μB": 0, "highest_filled_orbital": {"eV": -0.29, "percent_on_the_guest": 8}, "lowest_empty_orbital": {"eV": 5.0, "percent_on_the_guest": 2}}, "-1": {"is_settled": false, "nearest_atoms_Å": {"Zr": [2.61, 2.64], "O": [3.02, 3.05, 3.06, 3.11, 3.17, 3.26], "Pb": [3.15, 3.19, 3.26]}, "guest_off_its_site_Å": 0.14, "largest_move_of_a_host_atom_Å": 0.95, "the_cell's_moment_μB": 0, "highest_filled_orbital": {"eV": 2.53, "percent_on_the_guest": 1}, "lowest_empty_orbital": {"eV": 4.83, "percent_on_the_guest": 0}}}}}, "structure": {"host": {"relaxed_in": "r²SCAN", "relaxed_by": "our DFT code", "cell": {"a": 5.916, "b": 11.826, "c": 8.22}, "sites": [["Pb", "4g", 0.2027, 0.1301, 0], ["Pb", "4h", 0.1936, 0.1242, 0.5], ["Zr", "8i", 0.2397, 0.3762, 0.2504], ["O", "4e", 0, 0, 0.2963], ["O", "4f", 0, 0.5, 0.2687], ["O", "4g", 0.1987, 0.9032, 0], ["O", "4h", 0.2235, 0.8446, 0.5], ["O", "8i", 0.0328, 0.2382, 0.2205]], "starting_structure": "a measured one from the Crystallography Open Database"}, "defect_in_r²SCAN": {"supercell_vectors_Å": [[-5.916, 0.0, 8.22], [5.916, 0.0, 8.22], [0.0, 11.826, 0.0]], "the_16_nearest_atoms_from_the_guest_by_charge_Å": {"+1": [["Zr", 1.83, -1.77, -0.32], ["Zr", -1.83, 1.79, -0.32], ["O", 3.06, -0.08, 0.13], ["O", -3.07, 0.11, 0.13], ["Pb", -1.91, -1.59, 1.83], ["Pb", 1.91, 1.61, 1.82], ["O", 1.85, -1.15, -2.32], ["O", -1.85, 1.16, -2.32], ["O", 1.8, -1.96, 1.76], ["O", -1.8, 1.98, 1.76], ["O", 0.36, -3.19, -0.48], ["O", -0.35, 3.2, -0.49], ["Pb", -1.77, -1.5, -2.38], ["Pb", 1.77, 1.52, -2.38], ["O", 0.0, 0.01, 3.67], ["O", -2.67, -2.72, -0.45]], "-1": [["Zr", 1.79, -1.89, -0.12], ["Zr", -2.0, 1.72, -0.12], ["O", -1.41, 1.73, 1.96], ["O", -1.9, 0.97, -2.19], ["O", 3.04, -0.23, 0.32], ["O", -3.07, -0.05, 0.22], ["Pb", 1.84, 1.47, 2.0], ["O", 1.84, -1.29, -2.15], ["Pb", -1.91, -1.66, 1.92], ["O", -0.44, 3.14, -0.32], ["Pb", -1.75, -1.54, -2.18], ["Pb", 1.78, 1.38, -2.28], ["O", 0.3, -3.29, -0.29], ["O", 1.72, -2.08, 1.94], ["O", 2.66, 2.61, -0.26], ["O", -0.02, -0.19, 3.93]]}}}, "notes": {"on all the methods": ["The perfect crystal gains by a distortion that a defect or a carrier set off in another calculation, so it is probably unstable at 0 K. These numbers count from the undistorted form, and a state whose cell has taken up that distortion comes out too low.", "Charges from +1 to −1 were calculated, in a supercell of 80 atoms whose images lie 10.1 Å apart. There, at one mean-value k-point, away from Γ, VASP relaxed 104 defect structures with PBEsol, and then, with r²SCAN, the best at each charge that the defect held. A relaxation stops, often at its first step in the second functional, once it is predicted to gain under 4 meV more in the first or 8 meV in the second (16 after its first step), and that gain is counted. One that runs out of steps may have up to 50 meV left. The size correction (after Kumagai and Oba) uses a static permittivity of 46 to 157 by axis. Of the structures in PBEsol, 28 began from random distortions on the reported site, at charges of +1, 0 and −1, and two of these came to no usable end. Where PBEsol left other forms near the best there, the lowest few were relaxed in r²SCAN too. That stage found no clearly lower state that is counted. Each of three sites of O had its own search through the charges. The numbers here are for the site O2, on which the defect costs least in r²SCAN, to within 0.05 eV, at a charge of −1. Of the five sites that O has, only three were calculated.", "An element's sites are numbered in the order in which the structure lists them.", "Every value leaves out spin–orbit coupling, which in r²SCAN narrows the host's gap by 0.29 eV (9%).", "The host was relaxed with its symmetry kept. On a coarser k-mesh that both codes took, VASP's gap with the supercell's PAW files differs from our DFT code's in HSE06 by +0.016 eV (+0.4%), and in DD-RSH-CAM by +0.048 eV (+1.1%). The conduction-band bottom is set by our DFT code's gap, so depths below it from VASP's cells would change by as much against VASP's own.", "DD-RSH-CAM's share of exact exchange comes from the electronic permittivity in r²SCAN, and wasn't made self-consistent. Fitted to the screening in the random-phase approximation on r²SCAN's bands, its inverse range is 1.36 Å⁻¹.", "The search can still miss a lower structure. In 91 settled defects of a random sample, twelve further random starting structures at each charge that they held lowered the least energy at some Fermi level by over 0.1 eV in 11, in r²SCAN's first supercell. The median of those falls was 0.4 eV (17% of the gap), and the largest 1.9 eV. Counting unstable charges too, 27 of 424 states fell by over 0.1 eV. This record's values include no such further random structures.", "To scale any error here, 0.1 eV is 2.6% of this crystal's gap in HSE06. The tests and other runs of ours that the methods' notes cite mostly used earlier builds of the programs."], "on r²SCAN": ["Aligned by the mean electrostatic potential, HSE06's valence-band top lies 0.45 eV below r²SCAN's, and its conduction-band bottom 0.14 eV above r²SCAN's, whose gap is 3.27 eV with the supercell's settings. Unless it is said below, a deep level stays put while those edges move, so its depth changes by that edge's shift.", "With r²SCAN, VASP also relaxed the states that are stable or nearly so in a larger supercell, of 160 atoms whose images lie 14.4 Å apart, and corrected them likewise. That changed their energies by −0.01 eV at +1, 0.00 eV at 0, 0.00 eV at 0 with the electron trapped and +0.02 eV at −1. The results include those changes, while the structures and the relaxation that follows a capture are the first cell's. Any other charge takes the change of the nearest one that was repeated without a trapped carrier. Counting from the valence-band top, the first cell alone gave (+1/−1) at 3.57 eV.", "The level (+1/−1) takes more than one electron at once, but there the charge 0 lies 0.05 eV higher with its electron self-trapped (and its self-interaction taken out), so near that a negative U isn't shown.", "At a charge of +1, it has 2 Zr at 2.58 Å, 2 O at 3.07 Å and 2 Pb at 3.09 Å, where O had 2 Zr at 2.04 Å, 2 O at 2.97 Å and 2 Pb at 3.01 Å. At a charge of −1, it has 2 Zr at 2.61 to 2.64 Å, 5 O at 2.97 to 3.11 Å and 2 Pb at 3.09 to 3.18 Å, where O had 2 Zr at 2.04 Å, 5 O at 2.97 to 3.11 Å and 2 Pb at 3.01 Å, and one O atom has moved 0.9 Å off its site.", "These energies put the crystal 34 meV per atom above its competing phases of other formulas, so it is taken as level with them, which narrows the chemical potentials' range or fixes them.", "The following capture's numbers are only for information, and aren't settled, since one of its two states is never stable. At a charge of 0 the defect can capture a hole from the valence-band top, which frees 3.63 eV. The atoms then move, by 5.4 amu^½ Å in mass-weighted distance, and give 1.27 eV to phonons, so the emission peaks at 2.36 eV. Of that relaxation, 0.29 eV is the correction for the cell's size, mostly for the ions' polarisation beyond it. The motion and its forces are only those within the cell. By the forces that set off that motion, the phonons' mean energy is 41 meV, and so the Huang–Rhys factor is 31. That makes the band 0.54 eV wide at half its height in the cold, and 0.66 eV at 300 K. The two states' parabolas cross 1.1 eV up, which is the classical barrier to capture without light. Any error in HSE06's gap passes into these energies. This capture is at the level (+1/0), 3.63 eV above the valence-band top and 0.22 eV below the conduction-band bottom. That isn't among the levels above, since the state at a charge of 0 misses being stable by 0.05 eV where it comes nearest. In that state the electron traps itself. 36% of its orbital is on one Pb, with 22% on one Zr nearby. The Pb's 4 bonds to O, of 2.47 to 2.70 Å, change by between −0.13 and +0.37 Å. The Pb moves 0.24 Å relative to those neighbours.", "The levels on the other sites are only for information, and are from r²SCAN's energies in the first supercell, counted from HSE06's valence-band top. On O1 it costs 0.51 eV more in mid-gap, and has (+1/−1) at 3.54 eV; (−1/−2) at 3.65 eV; (−2/−3) at 3.66 eV, though that isn't settled. On O3 it costs 0.56 eV more in mid-gap, and has (+3/+1) at 0.88 eV; (+1/−3) at 3.54 eV; (−3/−5) at 3.68 eV. On O1 the levels aren't settled, since at a charge of −3 a rearrangement reached the far half of the cell. Started from the same rearrangement, the perfect supercell gains nothing that matters in PBEsol, so the rearrangement is the defect's own, and reaches too far for this cell. So a lower state on another site may have been missed.", "With the Fermi level at the valence-band top, the formation energy is 4.45 eV at a charge of 0. By these runs that charge is never stable.", "Br₂ and O₂ are taken as no richer than at 1000 K and 1 bar, and all else is at 0 K.", "The supercell's shape and volume were held, and the strain around this Br reaches its images, so the formation energies may be too high or too low.", "In such a compound of Pb, HSE06's gap may be too wide as well as too narrow, and the levels' depths err with it. The edges' error also passes into the formation energies of charged states, and of those with a shallow or localised carrier.", "The chemical potentials rest on energies at 0 K in r²SCAN, by our DFT code, of the elements, the host and any competing phases, each relaxed within its symmetry and searched for lower magnetic states in small cells. Those phases were picked from lists of known and predicted crystals by earlier calculations and learned potentials' estimates, so one may have been missed. Unmeasured cells that seem to be only the host with a little of the guest weren't counted.", "Between the charges +1 and −1 this Br's Bader charge changes by only 0.01 e, so the carriers that make that difference probably lie mostly on the host's atoms.", "Only the nearest neighbours are listed, so longer bonds may be left out."], "on HSE06": ["Our DFT code then relaxed the perfect cell and four of the defect's structures in HSE06, on the same lattice. The perfect cell's atoms moved by up to 0.05 Å, which gained 0.08 eV, and the defect's structures were given the same moves beforehand. The valence-band top and the gap of 3.92 eV are HSE06's by our DFT code for the crystal's own cell, whose atoms were relaxed likewise, but on a k-mesh and with its symmetry kept. That widened the gap by 0.07 eV.", "At each structure's end our DFT code searched for a lower electronic state, with the net spin free. The atoms were held in that search, so it can miss a state that is lower only once they have moved. For the states that count it found none more than 0.03 eV lower.", "With r²SCAN, VASP also relaxed the states that are stable or nearly so in a larger supercell, of 160 atoms whose images lie 14.4 Å apart, and corrected them likewise. That changed their energies by −0.01 eV at +1, 0.00 eV at 0 and +0.02 eV at −1. HSE06 wasn't run in that cell, and its energies at those charges are given the same changes. Any other charge takes the change of the nearest one that was repeated without a trapped carrier. Where its own electron is spread and not trapped, that state takes the change of the one without it.", "As the Fermi level rises through the gap, the defect's charge goes from +1 to −1. (+1/−1) lies 3.60 eV above the valence-band top and 0.32 eV below the conduction-band bottom. It takes more than one electron at once (negative U), and there the charge 0 lies 0.32 eV higher.", "Counting from the valence-band top, the study from r²SCAN's energies, in HSE06's gap of 3.85 eV on r²SCAN's structure, has (+1/−1) at 3.58 eV.", "At a charge of +1, it has 2 Zr at 2.58 Å, 2 O at 3.08 Å and 2 Pb at 3.10 Å, where O had 2 Zr at 2.03 Å, 2 O at 2.97 Å and 2 Pb at 3.05 Å. At a charge of −1, it has 2 Zr at 2.61 to 2.64 Å, 6 O at 2.98 to 3.17 Å and 1 Pb at 3.11 Å, where O had 2 Zr at 2.03 Å, 6 O at 2.97 to 3.12 Å and 1 Pb at 3.05 Å, and one O atom has moved 0.9 Å off its site.", "The defect's own relaxation in HSE06 gained 0.05 eV at +1, 0.03 eV at 0 and 0.06 eV at −1.", "The following capture's numbers are only for information, and aren't settled, since one of its two states isn't counted as stable. At a charge of −1 the defect can capture a hole from the valence-band top, which frees 3.29 eV. The atoms then move, by 5.9 amu^½ Å in mass-weighted distance, and give 0.84 eV to phonons, so the emission peaks at 2.44 eV. Of that relaxation, 0.23 eV is the correction for the cell's size, mostly for the ions' polarisation beyond it. The motion and its forces are only those within the cell. By the forces that set off that motion, the phonons' mean energy is 46 meV, and so the Huang–Rhys factor is 18. That makes the band 0.46 eV wide at half its height in the cold, and 0.55 eV at 300 K. The two states' parabolas cross 1.8 eV up, which is the classical barrier to capture without light. Any error in HSE06's gap passes into these energies. This capture is at the level (0/−1), 3.29 eV above the valence-band top and 0.64 eV below the conduction-band bottom. That isn't among the levels above, since the state at a charge of 0 misses being stable by 0.32 eV where it comes nearest. In that state, with one unpaired electron and 57% of the atoms' spin on one Pb and one Zr, it has 2 Zr at 2.58 to 2.61 Å, 5 O at 3.04 to 3.13 Å and 1 Pb at 3.09 Å, where O had 2 Zr at 2.03 Å, 5 O at 2.97 to 3.10 Å and 1 Pb at 3.05 Å.", "The levels on the other sites are only for information, and are from r²SCAN's energies in the first supercell, counted from HSE06's valence-band top. On O1 it costs 0.51 eV more in mid-gap, and has (+1/−1) at 3.54 eV; (−1/−2) at 3.65 eV; (−2/−3) at 3.66 eV, though that isn't settled. On O3 it costs 0.56 eV more in mid-gap, and has (+3/+1) at 0.88 eV; (+1/−3) at 3.54 eV; (−3/−5) at 3.68 eV. On O1 the levels aren't settled, since at a charge of −3 a rearrangement reached the far half of the cell. Started from the same rearrangement, the perfect supercell gains nothing that matters in PBEsol, so the rearrangement is the defect's own, and reaches too far for this cell. So a lower state on another site may have been missed.", "In such a compound of Pb, HSE06's gap may be too wide as well as too narrow, and the levels' depths err with it.", "Only the nearest neighbours are listed, so longer bonds may be left out."], "on DD-RSH-CAM": ["Our DFT code then relaxed the perfect cell and four of the defect's structures in DD-RSH-CAM, on the same lattice. The perfect cell's atoms moved by up to 0.17 Å, which gained 0.35 eV, and the defect's structures were given the same moves beforehand. The valence-band top and the gap of 4.42 eV are DD-RSH-CAM's by our DFT code for the crystal's own cell, whose atoms were relaxed likewise, but on a k-mesh and with its symmetry kept. That widened the gap by 0.08 eV. DD-RSH-CAM's share of exact exchange falls from 100% at short range to 18% at long range, which is the inverse of the crystal's electronic permittivity, and is half way between at 0.4 Å. Where a band edge is made of d levels whose shell isn't full, DD-RSH-CAM's gap can be far too wide: by 1 to 3 eV in the monoxides from MnO to NiO (Liu et al., 2020, J. Phys.: Condens. Matter 32, 015502). In our tests it is 0.7 eV too wide in TiO₂, whose shell is empty, and in LiCoO₂, whose cobalt has no moment, it is 6.5 eV where HSE06 gives 4.2.", "At each structure's end our DFT code searched for a lower electronic state, with the net spin free. The atoms were held in that search, so it can miss a state that is lower only once they have moved. For the states that count it found none more than 0.03 eV lower.", "With r²SCAN, VASP also relaxed the states that are stable or nearly so in a larger supercell, of 160 atoms whose images lie 14.4 Å apart, and corrected them likewise. That changed their energies by −0.01 eV at +1, 0.00 eV at 0 and +0.02 eV at −1. DD-RSH-CAM wasn't run in that cell, and its energies at those charges are given the same changes. Any other charge takes the change of the nearest one that was repeated without a trapped carrier. Where its own electron is spread and not trapped, that state takes the change of the one without it.", "Its levels in DD-RSH-CAM aren't settled, since the perfect crystal itself gains 0.33 eV in that hybrid, on r²SCAN's lattice, by the distortion that the defect sets off.", "Counting from the valence-band top, the study from r²SCAN's energies, in HSE06's gap of 3.9 eV, has (+1/−1) at 3.58 eV. That puts (+1/−1) 0.27 eV below HSE06's conduction-band bottom.", "These further numbers aren't settled. By DD-RSH-CAM's own states, at +1, 0 and −1, (+1/−1) lies 0.49 eV below the conduction-band bottom, and the metastable (+1/0) lies 0.10 eV below the conduction-band bottom."]}, "run_times": ["HSE06 single point, with a search for lower states, in our DFT code (80 atoms): 17 s on one H100.", "HSE06 relaxation, with a search for lower states, in our DFT code (80 atoms): 17 s on one H200.", "HSE06 band edges of the host in our DFT code (40 atoms): 43 s on 16 vCPUs (AMD EPYC).", "HSE06 relaxation of the host's own cell in our DFT code (40 atoms): 519 s on 8 vCPUs (Intel Xeon).", "HSE06 band edges of the host in our DFT code (40 atoms): 272 s on 8 vCPUs (Intel Xeon).", "HSE06 relaxation, with a search for lower states, in our DFT code, 4 runs (80 atoms): 1,246 to 2,218 s each on 8 vCPUs (AMD EPYC, Intel Xeon).", "DD-RSH-CAM single point, with a search for lower states, in our DFT code (80 atoms): 790 s on 8 vCPUs (AMD EPYC).", "DD-RSH-CAM relaxation, with a search for lower states, in our DFT code, 6 runs (80 atoms): 965 to 6,007 s each on 8 vCPUs (AMD EPYC, Intel Xeon).", "DD-RSH-CAM band edges of the host in our DFT code (40 atoms): 105 s on 16 vCPUs (AMD EPYC).", "DD-RSH-CAM relaxation of the host's own cell in our DFT code (40 atoms): 431 s on 8 vCPUs (AMD EPYC).", "DD-RSH-CAM band edges of the host in our DFT code (40 atoms): 444 s on 8 vCPUs (Intel Xeon).", "HSE06 single point, with a search for lower states, in our DFT code (80 atoms): 480 s on 8 vCPUs (AMD EPYC).", "HSE06 single point of a reference in our DFT code, 2 runs (2 to 4 atoms): 10 to 15 s each on 8 vCPUs (AMD EPYC).", "r²SCAN single point, with a search for lower states, in our DFT code, 3 runs (80 atoms): 70 to 293 s each on 8 vCPUs (AMD EPYC, Intel Xeon).", "r²SCAN single point of a reference in our DFT code, 2 runs (2 to 4 atoms): 4 to 9 s each on 8 vCPUs (AMD EPYC, Intel Xeon)."]}